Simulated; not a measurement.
{"formula": "Ba2PaScAs4", "space_group": "P2/m", "property": "refractive index and optical absorption", "method": {"name": "r²SCAN with spin–orbit coupling, by independent particles, with the shift that would give HSE06's gap without the coupling, and without excitons, local fields or phonons", "program": "dft", "known_error": "In our tests it missed 15 measured gaps of compounds of Tl, Pb or Bi by 0.4 eV on average, mostly too low, and eight refractive indices were 4% too high."}, "notes": ["Each transition is smeared by 0.1 eV, which limits how well an onset is placed.", "r²SCAN misplaces the f levels of Pa, so the transitions from or to them are unreliable.", "The remaining notes are on the crystal's structure and ground state.", "Few compounds of Pa have been made, so a missing competing phase is likelier than usual."], "caution": "The crystal's structure or ground state is in some doubt; see the notes after the results.", "structure": {"cell": {"a": 7.239, "b": 4.275, "c": 7.781, "beta": 108.46}, "sites": [["Ba", "1a", 0, 0, 0], ["Ba", "1e", 0.5, 0.5, 0], ["Pa", "1f", 0, 0.5, 0.5], ["Sc", "1g", 0.5, 0, 0.5], ["As", "2m", 0.2357, 0, 0.7015], ["As", "2n", 0.2658, 0.5, 0.3005]], "relaxed_in": "r²SCAN+rVV10", "starting_structure": "a calculated one from the Alexandria database"}, "values": {"refractive_index_at_long_wavelengths": 3.67, "electronic_permittivity": 13.5, "refractive_index_at_589_nm": 3.54, "refractive_index_at_589_nm_by_polarisation": {"at 53° from a": 3.26, "along b": 3.56, "at 35° from c": 3.78}, "birefringence_at_long_wavelengths": 0.194, "birefringence_at_589_nm": 0.52, "abbe_number": null, "onset_of_direct_absorption_at_1_per_μm_eV": 0.63, "onset_above_band_gap_eV": 0.24, "onset_of_direct_absorption_at_10_per_μm_eV": 1.32, "direct_absorption_at_589_nm_per_μm": 33, "efficiency_of_an_ideal_solar_cell_0.5_μm_thick_by_direct_absorption_percent": 8.3}, "ground_state": {"method": "r²SCAN+rVV10", "program": "dft", "energy_above_hull_meV_per_atom": 40, "magnetic_order": "none"}, "notes_on_the_results": {"notes": ["Every transition is moved up by 0.14 eV, which without the coupling would make the least direct gap 0.53 eV, as in HSE06. The coupling narrows r²SCAN's least direct gap by 0.07 eV, to 0.33 eV, which the shift makes 0.47 eV. It narrows r²SCAN's band gap by 0.02 eV, and the same change turns the 0.41 eV in HSE06 into 0.39 eV.", "Some polarisation reaches 1 per μm at 0.53 eV, and at 0.94 eV all of them do, a spread of 0.41 eV. The first polarisation lies at 48° from c and the last at 32° from c, 80° apart.", "Up to 7 eV, the mean ε₂, smoothed by 0.1 eV, has peaks of 11 at 1.8 eV and 8.3 at 5.8 eV.", "Light of 589 nm lies above the direct gap, so the index there is the real part of a complex one, which we haven't tested and which can change fast with the wavelength. The mean index doesn't rise from 656 nm to 486, where it is 3.63 and 3.16, so it has no Abbe number.", "Sunlight (AM1.5G) offers 67.1 mA/cm² above the band gap of 0.39 eV, of which a film 500 nm thick on a mirror, with no reflection at its front, absorbs 61.9 by direct transitions. With only the radiative loss of a perfect absorber with that gap, a film's efficiency would be 8.3%.", "Without the coupling, by the same functional and shift, absorption would reach 1 per μm at 0.67 eV, which is 0.26 eV above its band gap of 0.41 eV; the spread between polarisations would be 0.47 eV; at 589 nm the absorption would be 37 per μm and the index 3.73; a film's efficiency would be 9.0%.", "The remaining notes are on the crystal's structure and ground state.", "In r²SCAN+rVV10, a gap as narrow as this crystal's is often half the real one, or less."]}, "run_times": {"this_property": ["r²SCAN single point, 2 runs (8 atoms): 8 s (48 k-points) and 17 s (168 k-points) on 4 vCPUs (Intel Xeon).", "r²SCAN single point with band energies (8 atoms, 96 k-points, bands at 180 k-points): 9 s on 16 vCPUs (Intel Xeon).", "r²SCAN single point with band energies, 2 runs (8 atoms, 96 k-points): 12 s (bands at 11 k-points) and 14 s (bands at 21 k-points) on 4 vCPUs (Intel Xeon).", "HSE06 single point with band energies, 2 runs (8 atoms, 72 k-points): 86 s (bands at 1 k-point) and 4.3 min (bands at 5 k-points) on 16 vCPUs.", "r²SCAN+SOC single point with band energies (8 atoms, 72 k-points, with a search for the band edges over many further k-points): 9 s on 16 vCPUs (Intel Xeon).", "r²SCAN+SOC ground state and band symmetries (8 atoms, 96 k-points): 61 s on 16 vCPUs (Intel Xeon).", "r²SCAN+SOC single point with independent-particle optics (8 atoms, 250 k-points, 2,000-point k-mesh for the optics, 136 empty bands): 25 min on 32 vCPUs (Intel Xeon).", "r²SCAN single point with independent-particle optics (8 atoms, 250 k-points, 2,000-point k-mesh for the optics, 120 bands): 47 s on 16 vCPUs (Intel Xeon).", "r²SCAN single point with independent-particle optics (8 atoms, 140 k-points, 70-point k-mesh for the optics, 120 bands, k·p interpolation between the k-points): 1.7 min on 4 vCPUs (Intel Xeon).", "Together these used 16 vCPU-hours."]}}